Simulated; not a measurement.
{"formula": "BaFeO4", "space_group": "Pnma", "property": "refractive index and optical absorption", "method": {"name": "r²SCAN+U by independent particles, moved to HSE06's gap, without excitons, local fields, phonons or spin–orbit coupling", "program": "dft", "known_error": "We have no test on magnets, and in our tests on 54 other crystals with direct gaps over 1.2 eV, it missed the refractive index measured below the gap by 3% on average."}, "notes": ["In a magnet one shift for all transitions is crude, and those within an ion's own shell, which colour many such crystals, are missing.", "The onsets share the error of HSE06's gap. In our tests on 44 magnetic insulators of 3d metals, HSE06 missed the measured gap, mostly an edge of absorption, by 0.7 eV on average, and was usually too wide.", "Coordinates of k are in the reciprocal axes of the conventional cell.", "The remaining notes are on the crystal's structure and ground state.", "In our tests on oxides, the gap in r²SCAN with a U missed measured ones by 0.5 eV on average, and was about as often too wide as too narrow.", "r²SCAN+U can choose the wrong magnetic order, or give one to a crystal that really has none."], "structure": {"cell": {"a": 9.108, "b": 5.465, "c": 7.318}, "sites": [["Ba", "4c", 0.1822, 0.25, 0.1566], ["Fe", "4c", 0.0626, 0.25, 0.6929], ["O", "4c", 0.1933, 0.25, 0.54], ["O", "4c", 0.3971, 0.25, 0.89], ["O", "8d", 0.0843, 0.0079, 0.8244]], "relaxed_in": "r²SCAN+U (U = 2.5 eV on Fe)", "starting_structure": "a calculated one from the Materials Project"}, "values": {"refractive_index_at_long_wavelengths": 2.12, "electronic_permittivity": 4.48, "refractive_index_at_589_nm": 2.23, "refractive_index_at_589_nm_by_polarisation": {"along a": 2.28, "along b": 2.19, "along c": 2.2}, "birefringence_at_long_wavelengths": 0.076, "birefringence_at_589_nm": 0.084, "abbe_number": 12, "onset_of_direct_absorption_at_1_per_μm_eV": 3.29, "onset_above_band_gap_eV": 0.03, "onset_of_direct_absorption_at_10_per_μm_eV": 3.42, "direct_absorption_at_589_nm_per_μm": 0, "efficiency_of_an_ideal_solar_cell_0.5_μm_thick_by_direct_absorption_percent": 2.3}, "ground_state": {"method": "r²SCAN+U", "program": "dft", "energy_above_hull_meV_per_atom": 122, "magnetic_order": "antiferromagnetic"}, "notes_on_the_results": {"notes": ["Every transition is moved up by 1.35 eV, which makes the least direct gap 3.29 eV, as in HSE06. The band gap in HSE06 is 3.27 eV, and without phonons nothing is absorbed between the two.", "The transition across r²SCAN+U's least direct gap, at a point near k = (0.25, 0.5, 0.44), is weak: its Kane energy 2|p|²/m is 0.10 eV, as a mean over polarisations (0.16 along a, 0.08 along b and 0.06 along c). Several states lie at each end, and the Kane energy is summed over those at one end. The first transition at that point whose mean Kane energy is 1 eV or more lies 2.56 eV higher.", "Up to 10 eV, the mean ε₂, smoothed by 0.1 eV, has peaks of 5.7 at 4.6 eV, 4.9 at 5.9 eV, 5.6 at 6.6 eV and 3.0 at 9.0 eV."]}, "run_times": {"this_property": ["HSE06 single point with band energies (24 atoms, 24 k-points, bands at 8 k-points, spin-polarised): 3.2 min on 16 vCPUs (Intel Xeon).", "r²SCAN+U single point with independent-particle optics (24 atoms, 120 k-points, 60-point k-mesh for the optics, 216 bands, k·p interpolation between the k-points, spin-polarised): 2.6 min on 16 vCPUs (Intel Xeon).", "r²SCAN+U single point with independent-particle optics (24 atoms, 120 k-points, 1 k-point for the optics, 76 empty bands, spin-polarised): 82 s on 16 vCPUs (AMD EPYC).", "Together these used 1.9 vCPU-hours."]}}